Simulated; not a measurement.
{"formula": "AgSbS2", "space_group": "C2/c", "property": "band gap", "method": {"name": "HSE06, without phonons or spin–orbit coupling, but for the values that name the coupling", "program": "dft", "known_error": "In our tests on 80 compounds of Cu or Ag, HSE06 missed the measured gap by 0.35 eV on average, and was usually too narrow."}, "notes": ["HSE06's band edges were sought on its k-mesh, at points where the ground state's bands lie at or near their edges, and where its own levels pointed to a narrower gap. So a place that symmetry doesn't fix is usually taken from those bands, and is only rough.", "The change that spin–orbit coupling makes to the gap is from HSE06 made self-consistent with it.", "Coordinates of k are in the reciprocal axes of the conventional cell."], "caution": "The crystal's structure or ground state is in some doubt; see the notes after the results.", "structure": {"cell": {"a": 12.796, "b": 4.627, "c": 13.274, "beta": 98.65}, "sites": [["Ag", "4a", 0, 0, 0], ["Ag", "4e", 0, 0.4918, 0.25], ["Sb", "8f", 0.2451, 0.0244, 0.8722], ["S", "8f", 0.1087, 0.3075, 0.4142], ["S", "8f", 0.1439, 0.1522, 0.699]], "relaxed_in": "r²SCAN", "starting_structure": "a measured one from the Crystallography Open Database"}, "values": {"band_gap_eV": 2.12, "gap_type": "indirect", "valence_top_at": "near k = (0.03, 0.32, 0)", "conduction_bottom_at": "near k = (0.37, 0, 0.12)", "least_direct_gap_eV": 2.28, "least_direct_gap_at": "Γ", "band_gap_with_spin_orbit_eV": 2.09, "least_direct_gap_with_spin_orbit_eV": 2.24}, "measured": ["Measured: band gap 1.7 eV (miargyrite)."], "ground_state": {"method": "r²SCAN", "program": "dft", "energy_above_hull_meV_per_atom": 0, "band_gap_eV": 1.6, "band_gap_with_spin_orbit_eV": 1.57, "magnetic_order": "none"}, "notes_on_the_results": {"notes": ["The remaining notes are on the crystal's structure and ground state.", "Learned potentials relaxed some other structures of this formula and put them higher, and DFT didn't calculate them, so one may still be lower."]}, "run_times": {"this_property": ["HSE06 single point with band energies, 2 runs (16 atoms): 25 s (12 k-points, bands at 2 k-points) and 40 s (30 k-points, bands at 4 k-points) on 16 vCPUs (AMD EPYC).", "HSE06+SOC single point with band energies (16 atoms, 12 k-points, bands at 2 k-points): 1.8 min on 32 vCPUs (AMD EPYC).", "Together these used 73 vCPU-minutes."]}}